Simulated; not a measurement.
{"formula": "Pt5Sn", "space_group": "C2/m", "property": "orbital make-up of the electronic states", "method": {"name": "r²SCAN, with Löwdin's projections of the states", "program": "our DFT code", "known_error": "In our tests on 61 crystals, our DFT code and VASP agreed within 0.05 eV on a centre and 1 point on a share nine times in ten, but another choice of orbitals often changes a share by 10 to 60% of itself, and typically moves a centre by 0.1 eV, or by 0.3 for an early metal's d and 0.7 for a metal's p."}, "notes": ["Our DFT code projects the states on free atoms' orbitals, made orthogonal by Löwdin's method, and our own script averages over energy, so counts and shares are approximate.", "A shell's centre is the mean energy of the middle 80% of its filled states, over all its element's atoms, and its marks are the means around their 10% and 90% points. Its count includes its share of the bonds, so a formally empty shell has one too.", "Energies are from the Fermi level, and states are counted down to −12 eV, or −17 for Sn 5s and Sn 5p. A shell may have gaps between its marks, so its centre is a mean and needn't be a level. Weight in a distant band can pull a mark far out, and the centre too.", "Densities of states are of both spins, and are converged to about 5%, except beside narrow peaks and in dips. Those at the Fermi level are averaged over about 0.1 eV, so beside a steep edge they take in its tail.", "The rest of the states lies in shells that aren't named, such as most elements' outer s, or in no orbital, as between the atoms. Most metals' empty p shells aren't projected on, so their neighbours' counts and shares take in part of that weight.", "These states are calculated without spin–orbit coupling, which would split Pt 5d and Sn 5p."], "caution": "The crystal's structure or ground state is in some doubt; see the notes after the results.", "structure": {"cell": {"a": 8.761, "b": 4.045, "c": 5.648, "beta": 106.79}, "sites": [["Pt", "2a", 0, 0, 0], ["Pt", "4i", 0.3343, 0, 0.1666], ["Pt", "4i", 0.3327, 0, 0.6711], ["Sn", "2c", 0, 0, 0.5]], "relaxed_in": "r²SCAN", "starting_structure": "a calculated one from the Open Quantum Materials Database"}, "values": {"filled_shells": {"Pt 5d": {"electrons_per_atom": 9.0, "centre_eV": -3.29, "lower_mark_eV": -5.9, "upper_mark_eV": -0.8}, "Sn 5s": {"electrons_per_atom": 1.3, "centre_eV": -8.79, "lower_mark_eV": -10.7, "upper_mark_eV": -2.4}, "Sn 5p": {"electrons_per_atom": 2.6, "centre_eV": -5.2, "lower_mark_eV": -7.6, "upper_mark_eV": -1.9}}, "states_at_the_fermi_level_per_eV_per_atom": 0.81, "mean_states_per_eV_per_atom_in_ranges_from_the_fermi_level": {"−1.5 to 0 eV": 1.13, "−0.3 to 0 eV": 0.86, "0 to 0.3 eV": 0.62, "0 to 1.5 eV": 0.42}, "shares_at_the_fermi_level_percent": {"Pt 5d": 90, "Sn 5p": 3, "Sn 5s": 1, "the rest": 5}, "states_at_the_fermi_level_per_eV_per_atom_of_its_element": {"Pt 5d": 0.88, "Sn 5s": 0.067, "Sn 5p": 0.17}}, "ground_state": {"method": "r²SCAN", "program": "our DFT code", "energy_above_hull_meV_per_atom": 36, "magnetic_order": "none"}, "notes_on_the_results": {"notes": ["Within 1.5 eV of the Fermi level the density of states, per eV and atom and averaged over about 0.1 eV, is highest (1.46) at −1.00 eV. Within 1.5 eV of the Fermi level it is lowest (0.32) at +0.85 eV.", "The remaining notes are on the crystal's structure and ground state.", "Another structure of this formula, one from Alexandria in space group Cmmm, lies 8 meV per atom below the crystal."]}, "run_times": {"this_property": ["Our DFT code, r²SCAN single point with density of states (6 atoms, 700 k-points, 3,888-point k-mesh for the density of states): 27 s on 16 vCPUs (AMD EPYC)."]}}